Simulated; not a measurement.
{"formula": "La4PdPt3", "space_group": "Pmm2", "property": "orbital make-up of the electronic states", "method": {"name": "r²SCAN, with Löwdin's projections of the states", "program": "our DFT code", "known_error": "In our tests on 61 crystals, our DFT code and VASP agreed within 0.05 eV on a centre and 1 point on a share nine times in ten, but another choice of orbitals often changes a share by 10 to 60% of itself, and typically moves a centre by 0.1 eV, or by 0.3 for an early metal's d and 0.7 for a metal's p."}, "notes": ["Our DFT code projects the states on free atoms' orbitals, made orthogonal by Löwdin's method, and our own script averages over energy, so counts and shares are approximate.", "A shell's centre is the mean energy of the middle 80% of its filled states, over all its element's atoms, and its marks are the means around their 10% and 90% points. Its count includes its share of the bonds, so a formally empty shell has one too.", "Energies are from the Fermi level, and states are counted down to −12 eV, or −17 for La 5d. A shell may have gaps between its marks, so its centre is a mean and needn't be a level. Weight in a distant band can pull a mark far out, and the centre too.", "Densities of states are of both spins, and are converged to about 5%, except beside narrow peaks and in dips. Those at the Fermi level are averaged over about 0.1 eV, so beside a steep edge they take in its tail.", "The rest of the states lies in shells that aren't named, such as most elements' outer s, or in no orbital, as between the atoms. Most metals' empty p shells aren't projected on, so their neighbours' counts and shares take in part of that weight.", "The d shell of La is wide enough to take in part of the neighbours' states, so its weight in the filled states and at the Fermi level can be too high.", "The f shell of La is empty in the free atom, so its count is mixed in from other states, and its weight in the filled states and at the Fermi level depends much on the projection.", "These states are calculated without spin–orbit coupling, which would split Pt 5d."], "values": {"filled_shells": {"La 5d": {"electrons_per_atom": 2.1, "centre_eV": -2.59, "lower_mark_eV": -4.6, "upper_mark_eV": -0.2}, "La 4f": {"electrons_per_atom": 0.2, "centre_eV": -2.49, "lower_mark_eV": -4.1, "upper_mark_eV": -0.3}, "Pd 4d": {"electrons_per_atom": 9.2, "centre_eV": -3.34, "lower_mark_eV": -4.2, "upper_mark_eV": -2.5}, "Pt 5d": {"electrons_per_atom": 8.9, "centre_eV": -3.41, "lower_mark_eV": -4.3, "upper_mark_eV": -2.5}}, "states_at_the_fermi_level_per_eV_per_atom": 0.73, "mean_states_per_eV_per_atom_in_ranges_from_the_fermi_level": {"−1.5 to 0 eV": 0.34, "−0.3 to 0 eV": 0.68, "0 to 0.3 eV": 0.8, "0 to 1.5 eV": 0.92}, "shares_at_the_fermi_level_percent": {"La 5d": 63, "La 4f": 6, "Pt 5d": 6, "Pd 4d": 2, "the rest": 24}, "states_at_the_fermi_level_per_eV_per_atom_of_its_element": {"La 5d": 0.91, "La 4f": 0.092, "Pd 4d": 0.097, "Pt 5d": 0.11}}, "structure": {"cell": {"a": 3.984, "b": 4.557, "c": 11.175}, "sites": [["La", "1a", 0, 0, 0], ["La", "1b", 0, 0.5, 0.2681], ["La", "1c", 0.5, 0, 0.4951], ["La", "1d", 0.5, 0.5, 0.767], ["Pd", "1a", 0, 0, 0.721], ["Pt", "1b", 0, 0.5, 0.5434], ["Pt", "1c", 0.5, 0, 0.2248], ["Pt", "1d", 0.5, 0.5, 0.0389]], "relaxed_in": "r²SCAN", "starting_structure": "a calculated one from the Alexandria database"}, "ground_state": {"method": "r²SCAN", "program": "our DFT code", "energy_above_hull_meV_per_atom": 0, "magnetic_order": "none"}, "notes_on_the_results": {"notes": ["Within 1.5 eV of the Fermi level the density of states, per eV and atom and averaged over about 0.1 eV, is highest (1.71) at the upper end of that range. Within 1.5 eV of the Fermi level it is lowest (0.046) at −1.35 eV."]}, "run_times": {"this_property": ["Our DFT code, r²SCAN single point with density of states (8 atoms, 288 k-points, 1,530-point k-mesh for the density of states): 63 s on 16 vCPUs (AMD EPYC)."]}}